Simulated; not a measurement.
{"formula": "Cs2Cu2MgBr6", "space_group": "C2/m", "property": "band gap", "method": {"name": "HSE06, without phonons or spin–orbit coupling, but for the values that name the coupling", "program": "dft", "known_error": "In our tests on 80 compounds of Cu or Ag, HSE06 missed the measured gap by 0.35 eV on average, and was usually too narrow."}, "notes": ["The remaining notes are on the crystal's structure and ground state.", "r²SCAN binds monovalent Cu in halides too weakly against divalent Cu and the metal, by 0.3 to 0.5 eV for each Cu atom in our tests against measurement. So it makes the real CuCl, CuBr and CuI unstable, and halides with less Cu too stable."], "caution": "The crystal's structure or ground state is in some doubt; see the notes after the results.", "structure": {"cell": {"a": 13.339, "b": 7.693, "c": 7.796, "beta": 124.33}, "sites": [["Cs", "4i", 0.2449, 0, 0.7353], ["Cu", "4i", 0.432, 0, 0.2942], ["Mg", "2a", 0, 0, 0], ["Br", "4i", 0.2422, 0, 0.2505], ["Br", "8j", 0.0081, 0.2367, 0.2574]], "relaxed_in": "r²SCAN+rVV10", "starting_structure": "a calculated one from the Alexandria database"}, "values": {"band_gap_eV": 2.78, "gap_type": "direct", "valence_top_at": "Γ", "conduction_bottom_at": "Γ", "least_direct_gap_eV": 2.78, "band_gap_with_spin_orbit_eV": 2.77}, "ground_state": {"method": "r²SCAN+rVV10", "program": "dft", "energy_above_hull_meV_per_atom": 48, "band_gap_eV": 1.63, "magnetic_order": "none"}, "notes_on_the_results": {"notes": ["The gap with spin–orbit coupling is HSE06's, less the 0.01 eV that the coupling takes from the gap in r²SCAN on this structure.", "The remaining notes are on the crystal's structure and ground state.", "The crystal's relaxation moved far from the starting structure.", "The crystal's structure is within 0.1 Å of space group R-3m."]}, "run_times": {"this_property": ["HSE06 single point with band energies (11 atoms, 3×3×3 k-mesh, bands at 6 k-points): 12 s on 16 vCPUs (AMD EPYC).", "r²SCAN single point, 2 runs (11 atoms): 10 s (3×3×3 k-mesh) and 33 s (5×5×5 k-mesh) on 4 vCPUs (Intel Xeon).", "r²SCAN single point with band energies (11 atoms, 3×3×3 k-mesh, bands at 80 k-points): 4 s on 16 vCPUs (AMD EPYC).", "r²SCAN single point with band energies (11 atoms, 3×3×3 k-mesh, bands at 21 k-points): 16 s on 4 vCPUs (Intel Xeon).", "r²SCAN+SOC single point with band energies (11 atoms, 3×3×3 k-mesh, with a search for the band edges over many further k-points): 15 s on 16 vCPUs (Intel Xeon).", "Together these used 12 vCPU-minutes.", "Of these, the runs added for a study of the band edges with spin–orbit coupling (methods run: r²SCAN, r²SCAN+SOC) used 9.0 vCPU-minutes.", "A calculation may also rest on runs that weren't added for it."]}}